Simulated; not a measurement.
{"formula": "Cs3ZnBr5", "space_group": "I4/mcm", "property": "spin–orbit splittings at the band edges", "method": {"name": "r²SCAN with spin–orbit coupling", "program": "dft", "known_error": "In our tests on 11 semiconductors with no atom heavier than tellurium, r²SCAN's split-off energies were typically 5% under the measured ones (in Carrier and Wei, arXiv:cond-mat/0403409), while its gaps are usually too narrow, and its spin splittings have had only one test against measurement (Sakano et al., arXiv:1205.3005)."}, "notes": ["The bands, and so the gap, were made self-consistent with spin–orbit coupling, with no atom moved.", "The crystal has an inversion, which with time reversal keeps every level twofold, so no band's spins are split.", "The remaining notes are on the crystal's structure and ground state.", "The gap of a halide in r²SCAN+rVV10 is typically 25 to 35% too narrow, by our tests."], "structure": {"cell": {"a": 9.485, "c": 15.068}, "sites": [["Cs", "4a", 0, 0, 0.25], ["Cs", "8h", 0.1578, 0.6578, 0], ["Zn", "4b", 0, 0.5, 0.25], ["Br", "4c", 0, 0, 0], ["Br", "16l", 0.145, 0.645, 0.3435]], "relaxed_in": "r²SCAN+rVV10", "starting_structure": "a calculated one from the Materials Project"}, "values": {"r²SCAN_gap_without_the_coupling_eV": 4.45, "r²SCAN_gap_with_the_coupling_eV": 4.32, "valence_top_at": "Γ", "conduction_bottom_at": "Γ", "valence_spin_splitting_meV": 0, "valence_spin_splitting_coefficient_α_eV_Å": 0, "conduction_spin_splitting_meV": 0, "conduction_spin_splitting_coefficient_α_eV_Å": 0}, "ground_state": {"method": "r²SCAN+rVV10", "program": "dft", "energy_above_hull_meV_per_atom": 0, "magnetic_order": "none"}, "notes_on_the_results": {"notes": ["Without the coupling, neither edge is a threefold level that lies clear of the other bands, so no split-off energy is given."]}, "run_times": {"this_property": ["r²SCAN single point, 2 runs (18 atoms): 10 s (16 k-points) and 26 s (75 k-points) on 4 vCPUs (AMD EPYC).", "r²SCAN single point with band energies, 2 runs (18 atoms, 16 k-points): 10 s (bands at 32 k-points) and 10 s (bands at 19 k-points) on 16 vCPUs (AMD EPYC).", "r²SCAN single point with band energies (18 atoms, 16 k-points, bands at 12 k-points): 16 s on 4 vCPUs (AMD EPYC).", "r²SCAN+SOC single point with band energies (18 atoms, 16 k-points, with a search for the band edges over many further k-points): 29 s on 16 vCPUs (AMD EPYC).", "Together these used 17 vCPU-minutes."]}}